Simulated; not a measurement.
{"formula": "GaAl3As4", "space_group": "P-43m", "property": "point defect", "of": {"defect": "Mg on Ga's site"}, "method": {"name": "HSE06 supercell at one k-point, with the atoms held where r²SCAN left them after a search in PBEsol, and corrected for its size", "program": "VASP 6.6.1, with our DFT code for the band gap and the permittivities, and pydefect 0.10.1 for the correction", "known_error": "Only two deep acceptors' levels were checked, which were 0.06 and 0.13 eV deeper than measured."}, "notes": ["Charges from +1 to −1 were calculated, in a supercell of 48 atoms whose images lie 9.8 Å apart. There, at one mean-value k-point, away from Γ, VASP relaxed six defect structures with PBEsol, and then, with r²SCAN, the best at each charge that the defect held. A relaxation stops, often at its first step in the second functional, once it is predicted to gain under 4 meV more in the first or 8 meV in the second, and that gain is counted. One that runs out of steps may have up to 50 meV left. The size correction (after Kumagai and Oba) uses a static permittivity of 11.0.", "Only the nearest neighbours are listed, so longer bonds may be left out.", "A shallow level's depth isn't the hybrid's own, since the model takes its mass and permittivity from the study in r²SCAN.", "The remaining notes are on the crystal's structure and ground state.", "The gap in r²SCAN is typically 20 to 30% too narrow, by our tests."], "caution": "Some of these results are doubtful; see the notes after them.", "structure": {"cell": {"a": 5.677}, "sites": [["Ga", "1a", 0, 0, 0], ["Al", "3c", 0, 0.5, 0.5], ["As", "4e", 0.2504, 0.2504, 0.2504]], "relaxed_in": "r²SCAN", "starting_structure": "an ordered model of a disordered alloy, made by putting other elements into a structure from the Materials Project or the Crystallography Open Database and relaxing it with the learned potential PET-OMat"}, "values": {"host_band_gap_eV": 1.9, "stable_charges": [0, -1], "transition_levels": [{"charges": "0/-1", "above_valence_band_eV": 0.07, "below_conduction_band_eV": 1.82, "kind": "shallow acceptor"}]}, "ground_state": {"method": "r²SCAN", "program": "our DFT code", "energy_above_hull_meV_per_atom": 3, "magnetic_order": "none"}, "notes_on_the_results": {"notes": ["VASP then ran HSE06 on two of the defect's structures and on the perfect cell, with the atoms held. Those are the states that were stable in r²SCAN or might become so, and the hybrid hasn't tested any other charge. The valence-band top is the perfect cell's highest level, moved by r²SCAN's step from its k-point to the true top, and the gap of 1.9 eV is HSE06's by our DFT code.", "As the Fermi level rises through the gap, the defect's charge goes from 0 to −1. (0/−1) is shallow: no deeper state of its hole was found, and a hydrogen-like model with a calculated band mass of 0.67 free-electron masses binds it by roughly 0.075 eV. No positive state was found to be stable in the gap.", "Counting from the valence-band top, the study from r²SCAN's energies, in the same gap, has (0/−1) shallow, about 0.075 eV from the valence-band top by a hydrogen-like model.", "At a charge of −1, it has 4 As at 2.55 Å, where Ga had 4 As at 2.46 Å.", "In HSE06 some of the charge is in a band at a charge of 0, so that state is left out.", "These further numbers aren't settled. A state at a charge of 0 isn't counted, since some of the charge is in a band. If it is counted, then by HSE06's own states, at 0 and −1, (0/−1) lies 0.07 eV inside the valence band. The energy of so spread a hole depends on the cell. At its one k-point, the perfect crystal's highest filled level lies 0.52 eV below the valence-band top, and the hole gains up to 0.12 eV by exchange with itself."]}, "run_times": {"this_property": ["Our DFT code, r²SCAN single point (8 atoms, 54 k-points): 6 s on 4 vCPUs (AMD EPYC).", "Our DFT code, HSE06 single point with band energies (8 atoms, 54 k-points, bands at 1 k-point): 14 s on 16 vCPUs (AMD EPYC).", "Our DFT code, r²SCAN single point with band energies (8 atoms, 5×5×5 k-mesh, bands at 4 k-points): 4 s on 4 vCPUs (AMD EPYC).", "Our DFT code, r²SCAN DFPT Γ-point phonons, permittivity and Born charges with their ground state (8 atoms, 5×5×5 k-mesh, 5×5×5 k-mesh for the density and further k-points of its own for the field's response): 24 s on 16 vCPUs (AMD EPYC).", "pydefect, finite-size charge corrections, 6 runs: 2 to 3 s each on 4 vCPUs (AMD EPYC), summing to 14 s.", "Its runs, timed or not, include those on the perfect crystal, and the semilocal search for the defect's structures."]}}